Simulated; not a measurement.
{"formula": "Rb3Ce2NpS6", "space_group": "C2/m", "property": "refractive index and optical absorption", "method": {"name": "r²SCAN+rVV10 by independent particles, moved to HSE06's gap, without excitons, local fields, phonons or spin–orbit coupling", "program": "dft", "known_error": "We have no test on magnets, and in our tests on 54 other crystals with direct gaps over 1.2 eV, it missed the refractive index measured below the gap by 3% on average."}, "notes": ["Spin–orbit coupling, which is left out, splits a partly filled f shell, and may change the gap and this spectrum markedly.", "The onsets share the error of HSE06's gap. We have no test on such magnets, and in our tests on four magnetic dioxides of actinides HSE06 missed the measured gap by 0.3 eV on average.", "Coordinates of k are in the reciprocal axes of the conventional cell.", "The remaining notes are on the crystal's structure and ground state.", "r²SCAN leaves the 4f electron of trivalent Ce at the Fermi level, which can make an insulator a metal. A partly filled 4f shell has several states in r²SCAN, and a calculation can end in one that is up to 0.1 eV per atom above the lowest.", "A partly filled 5f shell has several states in r²SCAN, and a calculation can end in one that is up to 0.1 eV per atom above the lowest, with another gap and another ranking of the magnetic orders.", "The ground state's moments on neptunium are the spins alone, without the orbital moments that spin–orbit coupling brings. The real moments on neptunium, and their order, may be quite different, or they may vanish.", "r²SCAN puts the filled 5f levels of neptunium too high and the empty ones too low, so the real gap may be much wider than r²SCAN's.", "r²SCAN+rVV10 can choose the wrong magnetic order, or give one to a crystal that really has none."], "caution": "Some of these results are doubtful; see the notes after them.", "values": {"refractive_index_at_long_wavelengths": 2.13, "electronic_permittivity": 4.55, "refractive_index_at_589_nm": 2.29, "refractive_index_at_589_nm_by_polarisation": {"perpendicular to the ab plane": 2.09, "along b": 2.38, "along a": 2.38}, "birefringence_at_long_wavelengths": 0.182, "birefringence_at_589_nm": 0.295, "abbe_number": null, "onset_of_direct_absorption_at_1_per_μm_eV": 2.3, "onset_above_band_gap_eV": 0.23, "onset_of_direct_absorption_at_10_per_μm_eV": 2.94, "direct_absorption_at_589_nm_per_μm": 0, "efficiency_of_an_ideal_solar_cell_0.5_μm_thick_by_direct_absorption_percent": 14.8}, "structure": {"cell": {"a": 7.308, "b": 12.658, "c": 7.982, "beta": 107.72}, "sites": [["Rb", "2a", 0, 0, 0], ["Rb", "4g", 0, 0.3323, 0], ["Ce", "4h", 0, 0.1662, 0.5], ["Np", "2d", 0, 0.5, 0.5], ["S", "4i", 0.2366, 0, 0.699], ["S", "8j", 0.2314, 0.3353, 0.6985]], "relaxed_in": "r²SCAN+rVV10", "starting_structure": "a calculated one from the Alexandria database"}, "ground_state": {"method": "r²SCAN+rVV10", "program": "dft", "energy_above_hull_meV_per_atom": 0, "magnetic_order": "ferromagnetic", "kind_of_order_is_decided_in_this_method": false}, "notes_on_the_results": {"notes": ["Every transition is moved up by 1.47 eV, which makes the least direct gap 2.16 eV, as in HSE06. The band gap in HSE06 is 2.07 eV, and without phonons nothing is absorbed between the two.", "The transition across r²SCAN+rVV10's least direct gap, at the zone-boundary point k = (0, 1, 0), is weak: its Kane energy 2|p|²/m is 0.03 eV, as a mean over polarisations. The first transition at that point whose mean Kane energy is 1 eV or more lies 2.51 eV higher.", "Some polarisation reaches 1 per μm at 2.26 eV, and at 2.78 eV all of them do, a spread of 0.52 eV. The first polarisation lies along a and the last perpendicular to the ab plane, 90° apart. In between, the strongest absorption falls back to 1.9 per μm, at 2.64 eV.", "Up to 9 eV, the mean ε₂, smoothed by 0.1 eV, has peaks of 2.6 at 3.1 eV, 0.82 at 4.1 eV and 5.0 at 5.6 eV.", "The mean index rises by 0.1053 from 656 to 486 nm, for an Abbe number of 12.3, which doesn't count, since the crystal absorbs at or near those wavelengths.", "Sunlight (AM1.5G) offers 13.1 mA/cm² above the band gap of 2.07 eV, of which a film 500 nm thick on a mirror, with no reflection at its front, absorbs 9.1 by direct transitions. With only the radiative loss of a perfect absorber with that gap, a film's efficiency would be 14.8%. That is as uncertain as the absorption near the edge.", "The shift exceeds the gap that it corrects, so the strength of the absorption near the edge is uncertain. Where that absorption is strong, the index is uncertain too, even at long wavelengths. In a magnet one shift for all transitions is crude, and those within an ion's own shell, which colour many such crystals, are missing. With Np, spin–orbit coupling could lower the edge by anything from almost nothing to about 1.2 eV, and no value from this spectrum is corrected for that. If p, d or f levels of Np form a band edge, spin–orbit coupling mixes them, which can brighten a weak or forbidden transition, though not one that parity forbids, and can shrink the spread between polarisations. r²SCAN+rVV10 misplaces the f levels of Ce and Np, so the transitions from or to them are unreliable.", "The remaining notes are on the crystal's structure and ground state.", "The magnetic order is undecided, since the runs disagree on how the lowest states rank.", "The magnetic order is in doubt, since the runs that ranked the orders may have filled the orbitals differently."]}, "run_times": {"this_property": ["HSE06 single point with band energies, 2 runs (12 atoms, 3×3×3 k-mesh, bands at 5 k-points, spin-polarised): 7.7 to 11 min each on 16 vCPUs (Intel Xeon).", "PBEsol+U single point, with its SCF unconverged (12 atoms, 8 k-points, spin-polarised): 89 s on 4 vCPUs (Intel Xeon).", "PBEsol+U single point, 2 runs (12 atoms, 8 k-points, spin-polarised): 19 s to 2.5 min each on 4 vCPUs (Intel Xeon).", "PBEsol+U search for the lowest filling of the orbitals (12 atoms, 8 k-points, spin-polarised, light settings): 68 s on 4 vCPUs (Intel Xeon).", "r²SCAN+rVV10 single point with independent-particle optics, 2 runs (12 atoms, 5×5×5 k-mesh, spin-polarised): 1.7 min (1 k-point for the optics, 56 empty bands) and 12 min (99 empty bands, k·p interpolation between the k-points) on 16 vCPUs (Intel Xeon).", "Together these used 8.9 vCPU-hours."]}}